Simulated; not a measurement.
{"material": "amorphous Si₆₀Na₂₆Ti₁₄ oxide", "family": "silicate glasses and oxynitrides", "design": {"base": "Si", "second": "Ti", "second_percent": 14, "third": "Na", "third_percent": 26, "fourth": null, "fourth_percent": 0, "nitrogen": 0}, "nominal_atomic_percent": {"Na": 9.96, "O": 61.69, "Si": 22.99, "Ti": 5.36}, "method": "One cell of this glass, which learned potentials quenched from the melt and DFT then relaxed. One cell's values scatter about the glass's. Springs kept the hot anions from pairing. So fast a quench leaves more disorder than a real glass has, and the composition may really crystallise or unmix. VASP then calculated the cells in r²SCAN+rVV10 at one k-point, without spin. A cell counts as relaxed if no force is over 0.15 eV/Å. A learned potential proposes how the ions follow a strain or a field, and directions in which it slides are pinned. That can leave one cell's modulus a fifth too high. The moduli are Voigt's averages, an upper bound. Neighbours are counted within 1.32 times the cation's usual distance to its three nearest anions, and their means are over the cations. The mean bond length averages each kind of bond's median. The formation energy is from the elements' crystals and molecules, whose runs had their own cutoff and k-meshes, with no correction. The electrons' responses are plain r²SCAN's. The spectrum is of independent electrons on a finer mesh, with the empty bands raised by HSE06's shift. Tauc's line is fitted where α is 30,000 to 200,000 per cm, and no gap is given where it ends well below the cells' lowest transitions. The index is at 633 nm, from ε∞ in a finite field, with that spectrum's dispersion.", "check_against_measurements": {"summary": "Against measurements on dense films and bulk glasses of oxides and oxynitrides, this method's mean error, and its root-mean-square error in a change, were: density 1% low and 5% (45 cases); Young's modulus 18% low and 21% (29 cases); index 1% high and 3% (34 cases); dielectric constant κ 3% low and 37% (76 cases); Tauc gap 13% low and 23% (31 cases, and 1 with no value). Over amorphous materials of all sorts, they were 1% high and 2% for 50 bond lengths, and 1% high and 13% for 53 coordination numbers. No formation energy or thermal conductivity was compared.", "properties": {"density": {"bar": "met", "least_change_taken_as_resolved": "12%"}, "Young's modulus": {"bar": "missed, with an error in a change of 21% (23% among films), against a bar of 11% and 64% for predicting no change", "least_change_taken_as_resolved": "26%"}, "refractive index": {"bar": "missed, with an error in a change of 4.1% among films, against a bar of 3.5% and 19% for predicting no change", "least_change_taken_as_resolved": "7%"}, "dielectric constant κ": {"bar": "missed, with an error in a change of 37% (45% among films), against a bar of 15% and 90% for predicting no change", "least_change_taken_as_resolved": "57%"}, "Tauc gap": {"bar": "missed, with an error in a change of 23%, against a bar of 9% and 39% for predicting no change", "least_change_taken_as_resolved": "26%"}, "mean bond length": {"bar": "missed, with an error in a change of 2.7% among films, against a bar of 2% and 22% for predicting no change", "least_change_taken_as_resolved": "4%"}, "mean coordination number": {"bar": "missed, with an error in a change of 13% (15% among films), against a bar of 10% and 69% for predicting no change", "least_change_taken_as_resolved": "17%"}}}, "atoms_in_the_cell": {"Na": 10, "O": 61, "Si": 23, "Ti": 5}, "density_g_per_cm3": 2.549, "youngs_modulus_gpa": 65.291, "mean_coordination": 4.5, "mean_bond_length_angstrom": 1.925, "formation_energy_ev_per_atom": -2.905, "static_dielectric_constant": 6.881, "refractive_index": 1.605, "tauc_gap_ev": 4.668, "bulk_modulus_gpa": 46.282, "shear_modulus_gpa": 25.809, "electronic_dielectric_constant": 2.521, "hse06_gap_between_levels_at_gamma_ev": 4.0, "failures": [], "structure_from_the_learned_potential": {"cubic_cell_side_angstrom": 11.119, "positions_angstrom": {"Na": [[5.584, 2.684, 4.724], [0.852, 6.302, 5.57], [7.36, 4.033, 1.977], [8.737, 3.331, 7.2], [10.046, 3.881, 2.963], [10.031, 10.861, 1.538], [4.579, 1.366, 2.046], [6.502, 8.099, 6.739], [2.251, 8.023, 11.104], [3.144, 0.753, 5.254]], "O": [[5.382, 5.116, 9.178], [9.357, 4.107, 0.876], [2.859, 10.598, 2.491], [6.021, 8.472, 2.153], [2.765, 3.303, 9.329], [1.159, 1.601, 5.164], [7.068, 1.206, 9.911], [7.522, 5.523, 7.544], [6.442, 10.566, 7.501], [0.975, 0.827, 1.32], [6.921, 7.116, 4.726], [9.058, 5.719, 9.826], [0.18, 10.5, 3.747], [1.19, 3.172, 2.536], [6.008, 9.55, 9.962], [9.682, 7.068, 7.711], [7.342, 0.422, 4.977], [0.502, 2.957, 11.116], [2.975, 2.496, 0.731], [5.777, 5.865, 2.696], [5.845, 4.785, 5.316], [6.348, 3.038, 8.005], [8.541, 10.093, 9.504], [1.789, 10.022, 7.921], [9.699, 1.05, 10.46], [3.684, 7.362, 1.917], [2.408, 7.64, 7.073], [8.663, 1.03, 7.897], [4.528, 8.954, 7.852], [5.531, 6.769, 0.167], [1.388, 4.214, 4.817], [8.523, 9.108, 6.513], [1.758, 7.577, 3.714], [9.612, 7.148, 5.104], [0.811, 1.28, 9.165], [5.094, 2.697, 10.493], [6.633, 1.837, 2.873], [0.145, 8.618, 6.363], [1.031, 9.282, 1.516], [3.939, 3.908, 7.042], [2.305, 9.709, 5.293], [7.538, 7.689, 9.095], [3.688, 4.944, 0.007], [7.447, 3.741, 10.327], [3.527, 2.699, 3.814], [4.256, 0.145, 9.055], [8.498, 5.326, 3.527], [1.246, 3.488, 7.215], [4.237, 6.825, 4.45], [7.986, 8.769, 0.485], [9.84, 0.074, 5.921], [4.863, 6.526, 7.118], [8.542, 8.009, 2.907], [2.425, 10.552, 10.74], [7.725, 10.5, 2.478], [10.232, 2.906, 5.486], [2.872, 1.473, 7.453], [2.786, 5.187, 2.966], [3.594, 7.037, 9.434], [9.888, 3.334, 9.34], [9.259, 1.29, 3.313]], "Si": [[7.515, 8.976, 10.07], [5.289, 7.102, 1.725], [3.061, 6.73, 3.312], [8.419, 6.42, 8.536], [3.841, 7.495, 7.85], [8.491, 0.592, 9.443], [0.688, 3.046, 5.751], [9.744, 8.066, 6.437], [7.693, 0.785, 3.392], [1.898, 10.596, 1.124], [1.402, 2.378, 1.163], [8.423, 6.796, 4.022], [7.569, 8.946, 2.046], [4.586, 5.974, 10.225], [10.833, 2.149, 9.952], [6.461, 2.703, 9.594], [5.321, 10.181, 8.613], [5.707, 6.072, 4.375], [2.368, 3.736, 3.572], [2.758, 3.061, 7.72], [9.002, 4.233, 10.489], [3.654, 3.383, 10.652], [1.678, 9.061, 6.632]], "Ti": [[8.07, 10.932, 6.564], [5.64, 4.755, 7.331], [10.57, 0.932, 4.643], [2.384, 0.286, 8.884], [1.603, 9.507, 3.48]]}}, "structure_relaxed_by_dft": {"cubic_cell_side_angstrom": 11.086, "positions_angstrom": {"Na": [[5.593, 2.662, 4.697], [0.837, 6.28, 5.555], [7.337, 4.017, 1.939], [8.707, 3.337, 7.173], [9.998, 3.847, 3.005], [10.012, 10.802, 1.514], [4.577, 1.346, 2.03], [6.457, 8.13, 6.704], [2.045, 7.896, 11.019], [3.152, 0.743, 5.185]], "O": [[5.37, 5.109, 9.161], [9.384, 4.109, 0.896], [2.848, 10.55, 2.457], [5.999, 8.456, 2.169], [2.783, 3.217, 9.311], [1.156, 1.592, 5.166], [7.071, 1.215, 9.897], [7.526, 5.498, 7.537], [6.442, 10.546, 7.499], [0.954, 0.808, 1.294], [6.882, 7.1, 4.723], [9.062, 5.74, 9.828], [0.168, 10.453, 3.712], [1.159, 3.128, 2.549], [5.988, 9.555, 9.963], [9.671, 7.079, 7.722], [7.323, 0.455, 4.963], [0.529, 2.965, 11.061], [2.969, 2.476, 0.758], [5.737, 5.848, 2.686], [5.826, 4.76, 5.313], [6.336, 3.035, 8.0], [8.531, 10.061, 9.494], [1.786, 9.998, 7.874], [9.693, 1.062, 10.437], [3.645, 7.354, 1.917], [2.407, 7.615, 7.028], [8.675, 1.034, 7.876], [4.499, 8.956, 7.857], [5.498, 6.77, 0.164], [1.399, 4.196, 4.818], [8.488, 9.083, 6.479], [1.712, 7.524, 3.709], [9.572, 7.081, 5.118], [0.802, 1.291, 9.087], [5.108, 2.702, 10.514], [6.629, 1.842, 2.827], [0.145, 8.594, 6.312], [1.009, 9.24, 1.485], [3.93, 3.926, 7.037], [2.312, 9.677, 5.241], [7.493, 7.672, 9.069], [3.651, 4.927, 0.003], [7.443, 3.756, 10.327], [3.524, 2.674, 3.796], [4.258, 0.212, 9.031], [8.424, 5.281, 3.523], [1.241, 3.483, 7.215], [4.192, 6.779, 4.447], [7.967, 8.715, 0.495], [9.833, 0.058, 5.902], [4.878, 6.532, 7.107], [8.527, 7.973, 2.921], [2.4, 10.519, 10.664], [7.732, 10.462, 2.481], [10.19, 2.912, 5.469], [2.872, 1.463, 7.375], [2.761, 5.149, 2.924], [3.546, 7.01, 9.402], [9.86, 3.352, 9.307], [9.255, 1.302, 3.294]], "Si": [[7.486, 8.954, 10.053], [5.252, 7.097, 1.723], [3.025, 6.688, 3.298], [8.403, 6.416, 8.529], [3.83, 7.486, 7.83], [8.487, 0.594, 9.422], [0.677, 3.039, 5.752], [9.714, 8.042, 6.419], [7.687, 0.796, 3.371], [1.89, 10.549, 1.088], [1.387, 2.358, 1.161], [8.382, 6.753, 4.026], [7.555, 8.91, 2.055], [4.553, 5.963, 10.197], [10.814, 2.162, 9.902], [6.459, 2.712, 9.592], [5.304, 10.183, 8.609], [5.675, 6.046, 4.367], [2.354, 3.708, 3.559], [2.763, 3.044, 7.692], [9.0, 4.247, 10.481], [3.651, 3.355, 10.644], [1.679, 9.038, 6.586]], "Ti": [[8.061, 10.913, 6.546], [5.637, 4.749, 7.313], [10.558, 0.913, 4.616], [2.384, 0.305, 8.832], [1.591, 9.45, 3.441]]}}, "run_times": ["melt and quench on the learned potential PET-MAD-S 1.6 (with VASP's single points, to correct its pressure), 6 runs (99 to 102 atoms): 5,541 to 7,692 s each on 4 vCPUs (AMD EPYC).", "r²SCAN+rVV10 relaxation in VASP, 6 runs (99 to 102 atoms): 1,081 to 4,453 s each on 16 vCPUs (AMD EPYC, Intel Xeon).", "r²SCAN response to a field in VASP, 4 runs (99 to 102 atoms): 968 to 2,199 s each on 16 vCPUs (AMD EPYC, Intel Xeon).", "r²SCAN response to a field in VASP (again, by damped steps, as the Born charges had missed their sum rule), 3 runs (99 atoms): 1,730 to 3,567 s each on 16 vCPUs (AMD EPYC, Intel Xeon).", "r²SCAN+rVV10 force constants in VASP, 4 runs (99 to 102 atoms): 911 to 1,571 s each on 16 vCPUs (AMD EPYC, Intel Xeon).", "r²SCAN+rVV10 elastic constants in VASP, 6 runs (99 to 102 atoms): 1,613 to 3,053 s each on 16 vCPUs (AMD EPYC, Intel Xeon).", "HSE06 levels in VASP, 4 runs (99 to 102 atoms): 195 to 271 s each on 16 vCPUs (AMD EPYC).", "r²SCAN optical spectrum in VASP, 4 runs (99 to 102 atoms): 402 to 1,149 s each on 16 vCPUs (AMD EPYC, Intel Xeon)."]}